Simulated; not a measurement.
{"formula": "Y5IrSe4", "space_group": "I4/mmm", "property": "electric field gradients and quadrupole couplings", "method": {"name": "r²SCAN", "program": "dft", "known_error": "These runs use's own PAW data, which differ from the ground state's."}, "notes": ["The gradients are for atoms at rest. Vzz is the tensor's principal value of largest size. A coupling is the size of eQVzz/h, for the isotope's tabulated quadrupole moment Q (Stone, IAEA, INDC(NDS)-0833, 2021). A site's number counts its element's sites in the structure's order.", "Spin–orbit coupling is left out, which can move the gradients at and beside Ir. In our tests it moved some heavy elements' by next to nothing, and Bi's in Bi₂Se₃ by over half."], "caution": "Some of these results are doubtful; see the notes after them.", "structure": {"cell": {"a": 4.06, "c": 29.19}, "sites": [["Y", "2a", 0, 0, 0], ["Y", "4e", 0, 0, 0.2063], ["Y", "4e", 0, 0, 0.4089], ["Ir", "2b", 0, 0, 0.5], ["Se", "4e", 0, 0, 0.105], ["Se", "4e", 0, 0, 0.3057]], "relaxed_in": "r²SCAN", "starting_structure": "a calculated one from the Alexandria database"}, "values": {"sites": {"Y1": {"Vzz_1e21_V_per_m2": 11.4, "asymmetry": 0.0}, "Y2": {"Vzz_1e21_V_per_m2": -0.09, "asymmetry": 0.0}, "Y3": {"Vzz_1e21_V_per_m2": 0.32, "asymmetry": 0.0}, "Ir": {"Vzz_1e21_V_per_m2": 31.8, "asymmetry": 0.0, "Vzz_axis": "along c (towards a neighbouring Y)", "isotope": "191Ir", "quadrupole_coupling_size_MHz": 628, "highest_NQR_line_MHz": 314}, "Se1": {"Vzz_1e21_V_per_m2": -0.89, "asymmetry": 0.0}, "Se2": {"Vzz_1e21_V_per_m2": 1.87, "asymmetry": 0.0}}}, "ground_state": {"method": "r²SCAN", "program": "dft", "energy_above_hull_meV_per_atom": 67, "magnetic_order": "none"}, "notes_on_the_results": {"notes": ["By Löwdin's projections in the DFT code, Ir's d orbitals hold 8.23 electrons, and dxy + dx²−y² − (dxz + dyz)/2 − dz² is +0.12, with z along the axis of Vzz. These counts move charge from anions to cations, so they compare only between sites with like neighbours, and to about 0.03 electron. A positive imbalance makes Vzz more positive, but uneven p orbitals, which aren't counted, often outweigh it.", "The gradient at Ir is less sure than the known error says.", "At Y1, Y2, Y3, Se1 and Se2, a coarser mesh of k-points may change the gradient by up to a quarter, or by 0.04 × 10²¹ V/m² where it is small."]}, "run_times": {"this_property": ["r²SCAN single point with electric field gradients (10 atoms, 1,600 k-points): 1.7 min on 4 vCPUs (Intel Xeon).", "r²SCAN single point with electric field gradients on a coarser k-mesh as a check (10 atoms, 1,024 k-points): 2.0 min on 4 vCPUs (Intel Xeon).", "r²SCAN single point (10 atoms, 400 k-points): 26 s on 4 vCPUs (AMD EPYC).", "Together these used 17 vCPU-minutes."]}}